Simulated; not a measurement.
{"formula": "CuGeO3", "space_group": "Pmma", "property": "an insulator's onset of absorption, refractive index and limiting solar efficiency", "method": {"name": "an absorption spectrum, starting from the crystal as relaxed in r²SCAN+U+rVV10 (U = 3 eV on Cu)", "program": "Our DFT code; VASP 6.6.1", "settings": {"gap": "G0W0", "wavelength": 589, "thickness": 500}, "run_in": "r²SCAN+U+rVV10", "by_quantity": ["optical gap: r²SCAN+U+rVV10 with independent particles and G₀W₀'s gap, where absorption reaches 1 per μm; by direct transitions alone, 0.40 eV above the indirect gap", "band gap: G₀W₀ from r²SCAN; by VASP", "birefringence: r²SCAN+U+rVV10 with independent particles and G₀W₀'s gap, at 589 nm; in size", "birefringence: r²SCAN+U+rVV10 with independent particles and G₀W₀'s gap, at long wavelengths; in size", "electronic permittivity: r²SCAN+U+rVV10 with independent particles and G₀W₀'s gap; a mean over directions", "refractive index: r²SCAN+U+rVV10 with independent particles and G₀W₀'s gap, at 589 nm; a mean over directions", "refractive index: r²SCAN+U+rVV10 with independent particles and G₀W₀'s gap, at long wavelengths; a mean over directions"], "in_general": "Direct transitions are summed as independent particles, usually on r²SCAN's bands, and all are moved by one shift, to the chosen method's least direct gap. Excitons, local fields, phonons and spin–orbit coupling are left out. Abbe numbers are typically a quarter too high, and absorption near the edge is often only half the measured. Our DFT code gives the shifted dielectric function and the gap's transitions, from few k-points, since it interpolates by k·p theory. Our own scripts work out the absorption, indices, Kane energy and a film's limiting efficiency under NREL's ASTM G173 spectrum.", "caveats": ["A shift to G₀W₀'s gap, with no excitons to draw the absorption back down, tends to make the index and its dispersion too low, most where the gap is wide."]}, "notes": ["In a magnet one shift for all transitions is crude, and those within an ion's own shell, which colour many such crystals, are missing.", "A shift to G₀W₀'s gap, with no excitons to draw the absorption back down, tends to make the index and its dispersion too low, most where the gap is wide. Our tests of the index and the Abbe number were with HSE06's gap."], "structure": {"cell": {"a": 8.215, "b": 2.947, "c": 4.806}, "sites": [["Cu", "2a", 0, 0, 0], ["Ge", "2f", 0.25, 0.5, 0.437], ["O", "2e", 0.25, 0, 0.6448], ["O", "4j", 0.0779, 0.5, 0.2247]], "relaxed_in": "r²SCAN+U+rVV10 (U = 3 eV on Cu)", "starting_structure": "a measured one from the Crystallography Open Database"}, "values": {"photon_energy_at_which_absorption_reaches_1_per_μm_in_eV": "3.91 (by direct transitions alone, 0.40 eV above the indirect gap)", "height_of_the_onset_of_absorption_above_the_band_gap_in_eV": 0.4, "Kane_energy_of_the_transition_across_the_least_direct_gap_in_eV": 0.0, "spread_of_the_onset_of_absorption_between_polarisations_in_eV": 0.03, "absorption_coefficient_at_589_nm_in_per_μm": 0, "limiting_solar_efficiency_of_a_film_500_nm_thick_in_%": 0.1, "refractive_index_at_589_nm": 1.94, "refractive_index_at_589_nm_if_that_lies_below_the_direct_gap": 1.94, "long-wave_refractive_index_by_independent_particles": 1.89, "electronic_permittivity_by_independent_particles": 3.59, "birefringence_at_589_nm": 0.152, "birefringence_at_589_nm_if_that_lies_below_the_direct_gap": 0.152, "long-wave_birefringence_by_independent_particles": 0.133, "Abbe_number": 26.2, "band_gap_by_G₀W₀_to_which_the_spectrum_is_moved_in_eV": "3.51 (by VASP)"}, "notes_on_the_results": {"notes": ["Optical spectrum by independent particles, in our DFT code with r²SCAN+U+rVV10, without excitons, local fields, phonons or spin–orbit coupling. Every transition is moved up by 1.10 eV, which makes the least direct gap the same as in VASP's G₀W₀ from r²SCAN, 3.77 eV. The band gap in VASP's G₀W₀ from r²SCAN is 3.51 eV, and without phonons nothing is absorbed between the two.", "The transition across r²SCAN+U+rVV10's least direct gap is forbidden or nearly so: its Kane energy 2|p|²/m is under 0.01 eV. The first one at that point whose mean Kane energy is 1 eV or more lies 1.34 eV higher.", "Averaged over polarisations, absorption reaches 1 per μm (10⁴ cm⁻¹) at 3.91 eV, which is 0.40 eV above the band gap of 3.51 eV, and 10 per μm at 3.97 eV. At 589 nm (2.10 eV) there is none.", "The polarisations' onsets lie close together: their spread, from where one reaches 1 per μm to where all do, is 0.03 eV.", "Up to 11 eV, the mean ε₂ has peaks of 1.0 at 4.1 eV, 3.0 at 5.8 eV, 2.3 at 6.5 eV and 2.0 at 8.5 eV.", "With the ions held, the mean permittivity is 3.59 in the static limit, for a long-wave index of 1.89 and a birefringence of 0.133. At 589 nm the mean refractive index is 1.94 (1.87 along a, 2.02 along b and 1.93 along c), with a birefringence of 0.152. The mean index rises by 0.0358 from 656 to 486 nm, for an Abbe number of 26.2.", "So wide a gap takes little sunlight: a film 500 nm thick would have a limiting efficiency of 0.1%."]}, "run_times": {"this_calculation": ["Our DFT code, r²SCAN+U+rVV10 single point with band energies (20 atoms, 180 k-points, bands at 3 k-points, spin-polarised): 28 s on 16 vCPUs (Intel Xeon).", "Our DFT code, r²SCAN+U+rVV10 single point with independent-particle optics, 2 runs (20 atoms, 180 k-points, spin-polarised): 19 s (1 k-point for the optics, 30 empty bands) and 7.2 min (54 empty bands) on 16 vCPUs."]}}